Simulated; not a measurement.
{"formula": "Ni4PdPt5", "space_group": "Pmmm", "property": "Bader charges", "method": {"name": "r²SCAN, with Bader's analysis of the density", "program": "our DFT code", "known_error": "In our tests on over 100 crystals, our DFT code's and VASP's mean charges of an element differed by 0.01 e in the median, and by about 0.3 e at most, in perchlorates, where our DFT code's match a calculation with all the electrons."}, "notes": ["Sites are numbered by element in the order of the structure's list, and are given only where an element's atoms differ by 0.05 e or more.", "A Bader charge is not an oxidation state: in a salt it's usually smaller, and in an alloy it also counts how the atoms share the space.", "Our own script averages the atoms' charges, and gives any maximum of the density on a bond between two like atoms of a non-metal or metalloid to those atoms.", "Electrons between the atoms, as in an electride, count as an atom's unless the density has a maximum there.", "The values leave out spin–orbit coupling.", "The remaining notes are on the crystal's structure and ground state.", "r²SCAN can give a metal moments that are too large, or that the real one lacks, and can choose the wrong order."], "structure": {"cell": {"a": 2.718, "b": 3.617, "c": 13.801}, "sites": [["Ni", "2q", 0, 0, 0.2069], ["Ni", "2q", 0, 0, 0.4028], ["Pd", "1a", 0, 0, 0], ["Pt", "1h", 0.5, 0.5, 0.5], ["Pt", "2t", 0.5, 0.5, 0.1113], ["Pt", "2t", 0.5, 0.5, 0.3057]], "relaxed_in": "r²SCAN", "starting_structure": "a calculated one from the Alexandria database"}, "values": {"mean_charges_e": {"Ni": 0.45, "Pd": 0.08, "Pt": -0.38}, "charges_of_unlike_sites_e": {"Pt1": -0.43, "Pt2": -0.31, "Pt3": -0.42}, "mean_basin_volumes_Å3": {"Ni": 9.9, "Pd": 13.8, "Pt": 16.4}}, "ground_state": {"method": "r²SCAN", "program": "our DFT code", "energy_above_hull_meV_per_atom": 21, "magnetic_order": "ferromagnetic"}, "run_times": {"this_property": ["Our DFT code, r²SCAN single point with Bader charges (10 atoms, 660 k-points, spin-polarised): 53 s on 16 vCPUs (AMD EPYC)."]}}